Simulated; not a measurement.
{"formula": "ZnSc6S5", "space_group": "C2/m", "property": "plasma frequency and Fermi velocity", "method": {"name": "r²SCAN", "program": "The DFT code and BoltzTraP2 26.3.1", "known_error": "In our tests on 28 metals, its plasma frequencies missed the measured ones by 13% in the median and were mostly too high, most of all in the magnets Fe and FeSn, at 1.7 and 2.6 times the measured."}, "notes": ["BoltzTraP2 interpolated the bands from 282 irreducible k-points. The sums over the Fermi surface are at 300 K, without spin–orbit coupling. The plasma frequency is Drude's, unscreened. All electrons are taken to have one mean free path λ, which isn't calculated. Correlations that make electrons heavier are left out."], "values": {"plasma_frequency_eV": 3.34, "rms_fermi_velocity_1e5_m_per_s": 4.75, "resistivity_times_mean_free_path_1e-16_ohm_m2": 21.8, "lowest_plasma_frequency_eV": 3.17, "highest_plasma_frequency_eV": 3.54, "resistivity_times_mean_free_path_along_best_axis_1e-16_ohm_m2": 19.7, "resistivity_times_mean_free_path_along_worst_axis_1e-16_ohm_m2": 25.0}, "structure": {"cell": {"a": 6.435, "b": 11.132, "c": 6.428, "beta": 109.46}, "sites": [["Zn", "2a", 0, 0, 0], ["Sc", "4i", 0.2507, 0, 0.7523], ["Sc", "8j", 0.2507, 0.3333, 0.7512], ["S", "2d", 0, 0.5, 0.5], ["S", "4g", 0, 0.3338, 0], ["S", "4h", 0, 0.1676, 0.5]], "relaxed_in": "r²SCAN", "starting_structure": "a calculated one from the Alexandria database"}, "ground_state": {"method": "r²SCAN", "program": "dft", "energy_above_hull_meV_per_atom": 31, "magnetic_order": "none"}, "notes_on_the_results": {"notes": ["The plasma frequency is 3.54 eV at 8° from [10−1], 3.29 along b and 3.17 at 8° from [101], with a root mean square of 3.34. On their own k-mesh, these sums have 0.34 states per eV and atom at the Fermi level.", "The resistivity times λ is 19.7 × 10⁻¹⁶ Ω m² at 11° from [10−1], 21.2 along b and 25.0 at 11° from [101], with a harmonic mean of 21.8."]}, "run_times": {"this_property": ["r²SCAN single point with band energies, 3 runs (12 atoms, 6×6×6 k-mesh): from 10 s (bands at 116 k-points) to 17 s (bands at 320 k-points) on 16 vCPUs (AMD EPYC), summing to 44 s.", "BoltzTraP2, band interpolation and Boltzmann transport, 2 runs (12 atoms): 2 s (6 bands, 116 irreducible k-points) and 4 s (7 bands, 282 irreducible k-points) on 4 vCPUs (AMD EPYC).", "Together these used 12 vCPU-minutes."]}}